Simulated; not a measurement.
{"property": "XPS core-level shifts at a defect", "host": "hexagonal La₂O₃", "formula": "La2O3", "space_group": "P-3m1", "defect": "an interstitial H next to an interstitial O", "symbol": "H_i–O_i(-1)", "charge": -1, "series": ["Core-level shifts of the host's atoms around an interstitial guest next to an interstitial O in hexagonal La₂O₃"], "method": "Every value is calculated by DFT, and not measured, in the plane-wave PAW program VASP 6.6.1. The cell has 120 sites, on a lattice from r²SCAN in our DFT code, with one mean-value k-point, a cutoff of 410 eV and the PAW files H, La and O. The start is the lowest state of this charge in an earlier search of many sites, shapes and spins, in r²SCAN and HSE06. Its relaxation is in the meta-GGA r²SCAN, as a closed shell. That state's bonds, charges and core levels are used to choose at most three atoms, within 5.5 Å of the defect. On that structure, r²SCAN, the screened hybrid HSE06 and the GGA PBEsol give each one's binding energy as the difference of two total energies (ΔSCF), without and with a whole core hole. Its electron leaves the cell, the valence electrons relax, and the atoms and the other core electrons are held. The hole has no spin, and there is no spin–orbit coupling. Such an energy holds a constant of the PAW file, so only its shift is given, from a reference in the same supercell. Our own code aligns each cell with the perfect one by its far atoms' core levels, and takes out the potential of a charged defect's images, as Kumagai and Oba's point charges (Phys. Rev. B 89, 195205) in the crystal's calculated static permittivity. Bader charges are from critic2, with the smooth valence density summed in the whole density's basins, so they can differ from all-electron ones. The warm-ups start from neutral atoms' density, which in a charged cell draws a harmless warning from VASP's mixer (BRMIX).", "definitions": "A positive shift is to a higher binding energy. It's that between two peaks of one sample, with one Fermi level, in the limit of few defects. A defect that moves the Fermi level also moves all the peaks together, which isn't counted. A charged defect's own potential is counted, with no screening by free carriers or by a nearby defect of the other sign. The initial-state part is from the Kohn–Sham core level in the ground state, and the screening part is the rest, which is negative where the electrons screen the hole better than at the reference. The final state is the one that an SCF with a closed shell reached, and there are no satellites, widths or intensities. Few atoms lie beside a dilute defect, so a shift doesn't show that its peak could be seen. A small v is a vacancy.", "lab_check": "This method missed its lab check, whose mark was a mean miss of 25%. On 36 shifts of a host's atom with one or two known bonds changed, r²SCAN's mean miss was 0.63 eV, or 56% of the measured shifts' mean size (59% in HSE06 and 52% in PBEsol). Of the 34 that were measured at 0.3 eV or more, it gave 33 the right sign and 1 almost no shift, but it gave the smaller shift of Si–H in silicon the wrong sign. All are lines of O, C, Si, Ge or As, so no metal's line was checked, and none was measured at a lone defect in a bulk crystal. They are of the same bond at a surface, at an interface or in a film, where its strain, screening and charge differ. Our shift was too large in 13 of the 14 where our defect was charged (mostly O–H), and too small in 15 of the 22 where it was neutral. On 6 shifts between two forms of a guest, mostly in heavily doped or implanted samples, r²SCAN's mean miss was 2.55 eV (89%), with every sign right. Most of that miss is from two shifts in SiO₂ between forms of opposite charge, which it made about 2.5 times too large.", "known_error": "In our tests in r²SCAN, a cell about twice as large moved 35 shifts at 16 charged defects by a mean 0.02 eV (1.5% of their mean size) and at most 0.08, and 12 shifts at 6 neutral ones by a mean 0.04 eV (6%) and at most 0.15, at a deep defect in silicon. A cutoff of 600 eV with harder PAW files for the light elements moved 20 shifts by a mean 0.01 eV (0.7%). Like atoms' core levels in the perfect cells differ by up to 0.04 eV, and mostly by under 0.01, so a shift of under 0.1 eV means little. Searching 61 defects again, with three times the random moves, found a lower state at 7 of their 183 stable charges (4%).", "notes": ["H has no core level."], "lines": [{"line": "O 1s", "atom": "O2", "which": "an O that is bonded to H, and is part of the defect itself, on no site of O's own or sharing one", "neighbours_in_r²SCAN": "1 H at 1.19 Å, 3 La at 2.28 to 2.36 Å and 2 O at 2.33 to 2.55 Å", "Bader_charge_in_r²SCAN_e": -1.37, "against": "the mean line of O's sites in the perfect crystal", "shift_eV": {"r²SCAN": 0.15, "HSE06": 0.1, "PBEsol": 0.11}, "agreement_between_methods": "The three methods don't settle the sign, as at least one is within 0.1 eV of zero. They span 0.05 eV, or 42% of their mean size.", "parts_in_r²SCAN_eV": {"initial_state": -0.31, "screening": 0.46}, "alignment_and_images_included_in_r²SCAN_eV": -0.04, "reference_sites_in_r²SCAN": [{"share": 0.33, "neighbours": "6 La at 2.73 Å", "Bader_charge_e": -1.44, "shift_from_the_mean_eV": -0.26}, {"share": 0.67, "neighbours": "4 La at 2.37 to 2.45 Å", "Bader_charge_e": -1.36, "shift_from_the_mean_eV": 0.13}]}], "structure_in_r²SCAN": {"shape": "One O lies between the sites, with 1 H at 1.14 Å, 3 La at 2.29 to 2.38 Å and 2 O at 2.33 to 2.54 Å. One O lies between the sites, with 1 H at 1.19 Å, 3 La at 2.28 to 2.36 Å and 2 O at 2.33 to 2.55 Å. One H lies on a 6-fold site of O, with 2 O at 1.14 to 1.19 Å. The empty site of O is of kind 1 of 2, which has 6 La at 2.73 Å in the perfect crystal.", "largest_force_eV_per_Å": 0.03, "nearest_and_most_shifted_atoms": {"columns": "atom, x, y and z (Å from the defect's middle), Bader charge (e), and initial-state shift (eV; La 3d and O 1s) from its own site in the perfect crystal, or for one of the defect's own atoms from its reference", "rows": ["O1 0.000 1.120 -0.285 -1.38 -0.20", "O2 0.000 -1.137 0.287 -1.37 -0.31", "H3 0.000 0.020 0.000 +0.63 –", "La4 0.000 -2.418 -1.600 +2.08 -0.55", "La5 0.000 2.417 1.604 +2.09 -0.52", "La6 1.952 -1.216 1.617 +2.09 -0.16", "La7 -1.952 -1.217 1.617 +2.09 -0.16", "La8 -1.963 1.208 -1.621 +2.09 -0.14", "La9 1.963 1.207 -1.621 +2.09 -0.14", "O10 0.000 2.421 -2.470 -1.34 -0.31", "O11 0.000 -2.436 2.477 -1.34 -0.31", "O12 1.922 1.103 2.193 -1.37 -0.09", "O13 -1.922 1.103 2.193 -1.38 -0.09", "O14 -1.926 -1.110 -2.196 -1.37 -0.09", "O15 1.926 -1.110 -2.196 -1.37 -0.09", "O16 -1.997 3.525 -0.001 -1.44 -0.09", "La17 0.000 2.293 -4.730 +2.06 -0.20", "La18 0.000 -2.305 4.735 +2.06 -0.20"]}, "primitive_cell_Å": ["3.9352 0.0000 0.0000", "-1.9676 3.4080 0.0000", "0.0000 0.0000 6.1270"], "supercell_matrix": [[2, 4, 0], [2, -2, 0], [-1, -2, -2]], "nearest_image_Å": 13.6}, "run_times": ["r²SCAN relaxation in VASP, with core levels and a triplet's single point (122 atoms): 4,477 s on 16 vCPUs (AMD EPYC).", "r²SCAN relaxation of the perfect cell in VASP, with core levels (120 atoms): 1,021 s on 16 vCPUs (AMD EPYC).", "r²SCAN single point in VASP, and its Bader charges in critic2, 2 runs (120 to 122 atoms): 481 to 1,443 s each on 16 vCPUs (AMD EPYC).", "r²SCAN single points without a core hole and with each, in VASP, from a semilocal warm-up, 2 runs (120 to 122 atoms): 2,306 to 3,935 s each on 16 vCPUs (AMD EPYC).", "HSE06 single point without a core hole, in VASP, from a semilocal warm-up, 2 runs (120 to 122 atoms): 1,659 to 2,662 s each on 16 vCPUs (AMD EPYC, Intel Xeon).", "HSE06 single point with a core hole, in VASP, from a semilocal warm-up, 3 runs (120 to 122 atoms): 1,027 to 2,105 s each on 16 vCPUs (AMD EPYC, Intel Xeon).", "PBEsol single points without a core hole and with each, in VASP, from a semilocal warm-up, 2 runs (120 to 122 atoms): 691 to 1,007 s each on 16 vCPUs (AMD EPYC).", "PBEsol single point without a core hole, in VASP, from a semilocal warm-up (120 atoms): 292 s on 16 vCPUs (AMD EPYC)."]}